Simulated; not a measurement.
{"material": "amorphous Nb₆₀La₃₄Ti₆ oxide", "family": "optical oxide films and glasses", "design": {"base": "Nb", "second": "La", "second_percent": 34, "third": "Ti", "third_percent": 6, "fourth": null, "fourth_percent": 0}, "nominal_atomic_percent": {"La": 10.86, "Nb": 19.17, "O": 68.05, "Ti": 1.92}, "method": "One cell of this glass, which learned potentials quenched from the melt and DFT then relaxed. One cell's values scatter about the glass's. Springs kept the hot anions from pairing. So fast a quench leaves more disorder than a real glass has, and the composition may really crystallise or unmix. VASP then calculated the cells in r²SCAN+rVV10 at one k-point, without spin. A cell counts as relaxed if no force is over 0.15 eV/Å. A learned potential proposes how the ions follow a strain or a field, and directions in which it slides are pinned. That can leave one cell's modulus a fifth too high. The moduli are Voigt's averages, an upper bound. Neighbours are counted within 1.32 times the cation's usual distance to its three nearest anions, and their means are over the cations. The mean bond length averages each kind of bond's median. The formation energy is from the elements' crystals and molecules, whose runs had their own cutoff and k-meshes, with no correction. The electrons' responses are plain r²SCAN's. The spectrum is of independent electrons on a finer mesh, with the empty bands raised by HSE06's shift. Tauc's line is fitted where α is 30,000 to 200,000 per cm, and no gap is given where it ends well below the cells' lowest transitions. The index is at 633 nm, from ε∞ in a finite field, with that spectrum's dispersion.", "check_against_measurements": {"summary": "Against measurements on dense films and bulk glasses of oxides and oxynitrides, this method's mean error, and its root-mean-square error in a change, were: density 1% low and 5% (45 cases); Young's modulus 18% low and 21% (29 cases); index 1% high and 3% (34 cases); dielectric constant κ 3% low and 37% (76 cases); Tauc gap 13% low and 23% (31 cases, and 1 with no value). Over amorphous materials of all sorts, they were 1% high and 2% for 50 bond lengths, and 1% high and 13% for 53 coordination numbers. No formation energy or thermal conductivity was compared.", "properties": {"density": {"bar": "met", "least_change_taken_as_resolved": "12%"}, "Young's modulus": {"bar": "missed, with an error in a change of 21% (23% among films), against a bar of 11% and 64% for predicting no change", "least_change_taken_as_resolved": "26%"}, "refractive index": {"bar": "missed, with an error in a change of 4.1% among films, against a bar of 3.5% and 19% for predicting no change", "least_change_taken_as_resolved": "7%"}, "dielectric constant κ": {"bar": "missed, with an error in a change of 37% (45% among films), against a bar of 15% and 90% for predicting no change", "least_change_taken_as_resolved": "57%"}, "Tauc gap": {"bar": "missed, with an error in a change of 23%, against a bar of 9% and 39% for predicting no change", "least_change_taken_as_resolved": "26%"}, "mean bond length": {"bar": "missed, with an error in a change of 2.7% among films, against a bar of 2% and 22% for predicting no change", "least_change_taken_as_resolved": "4%"}, "mean coordination number": {"bar": "missed, with an error in a change of 13% (15% among films), against a bar of 10% and 69% for predicting no change", "least_change_taken_as_resolved": "17%"}}}, "known_limit": "In the comparison with measurements, five of nine films with much La or Zr had a calculated κ of 1.6 to 1.8 times the measured one, though two of LaLuO₃ had a third too little. So a rise in κ that comes from adding either may not be real.", "atoms_in_the_cell": {"La": 11, "Nb": 19, "O": 68, "Ti": 2}, "density_g_per_cm3": 5.255, "youngs_modulus_gpa": 84.957, "mean_coordination": 6.5, "mean_bond_length_angstrom": 2.194, "formation_energy_ev_per_atom": -3.231, "static_dielectric_constant": 21.383, "refractive_index": 2.152, "tauc_gap_ev": 4.311, "bulk_modulus_gpa": 76.804, "shear_modulus_gpa": 32.287, "electronic_dielectric_constant": 4.433, "hse06_gap_between_levels_at_gamma_ev": 4.302, "failures": [], "structure_from_the_learned_potential": {"cubic_cell_side_angstrom": 11.287, "positions_angstrom": {"La": [[6.235, 2.592, 9.31], [7.264, 10.644, 7.639], [0.888, 3.452, 5.882], [2.776, 1.816, 11.214], [3.201, 9.052, 1.775], [11.226, 0.172, 8.686], [2.068, 6.009, 3.705], [5.947, 2.601, 2.859], [10.94, 4.813, 10.045], [7.596, 9.539, 2.035], [7.216, 6.131, 8.865]], "Nb": [[0.182, 0.213, 1.815], [4.089, 8.544, 5.398], [10.966, 6.685, 7.121], [9.759, 5.408, 4.185], [1.655, 10.768, 4.865], [4.905, 5.113, 6.325], [5.451, 11.211, 4.647], [2.865, 4.294, 8.809], [5.279, 10.698, 10.995], [10.009, 9.853, 5.431], [8.792, 1.162, 0.402], [3.884, 10.745, 7.826], [9.453, 8.102, 10.261], [7.614, 7.508, 5.576], [6.018, 6.333, 2.959], [11.229, 7.713, 1.455], [9.058, 2.995, 7.18], [8.024, 4.466, 0.652], [2.846, 7.423, 8.839]], "O": [[8.028, 8.482, 7.066], [10.975, 10.675, 3.993], [9.753, 6.807, 8.667], [2.442, 0.067, 8.731], [5.201, 10.021, 9.203], [4.211, 6.682, 2.716], [10.074, 1.712, 1.954], [7.251, 11.143, 0.09], [7.92, 6.128, 4.003], [9.563, 10.878, 1.298], [3.711, 6.673, 5.587], [7.652, 8.171, 9.904], [1.996, 11.109, 2.886], [6.837, 7.337, 1.751], [0.228, 5.832, 5.358], [4.185, 6.104, 8.415], [9.177, 6.343, 6.002], [0.009, 4.153, 3.64], [5.89, 4.117, 7.537], [5.951, 7.676, 4.503], [7.373, 2.408, 0.915], [7.761, 1.79, 7.595], [9.209, 4.513, 2.428], [9.374, 8.339, 0.897], [1.079, 7.604, 7.988], [6.731, 4.516, 10.537], [5.448, 9.395, 1.034], [6.327, 6.479, 6.664], [1.138, 2.036, 2.224], [11.204, 7.135, 10.95], [1.994, 5.731, 9.645], [6.372, 0.208, 3.013], [6.941, 0.409, 5.555], [0.65, 10.594, 6.394], [0.229, 4.966, 7.681], [9.456, 10.9, 6.837], [9.288, 1.112, 9.942], [8.759, 4.221, 8.5], [0.64, 0.498, 0.077], [4.586, 9.62, 3.792], [3.504, 8.699, 7.425], [2.327, 8.759, 4.551], [10.119, 9.62, 9.534], [10.705, 2.188, 7.438], [10.813, 8.324, 5.936], [0.65, 4.293, 0.837], [9.535, 3.317, 0.136], [1.554, 3.045, 9.25], [3.141, 4.174, 6.871], [6.531, 4.696, 2.011], [4.396, 1.482, 4.349], [1.721, 7.13, 1.761], [1.697, 1.384, 4.97], [3.463, 10.838, 0.265], [8.852, 5.864, 11.039], [5.427, 4.626, 4.64], [5.082, 1.288, 10.787], [3.379, 10.745, 5.859], [10.613, 6.823, 3.066], [4.09, 3.528, 9.903], [8.481, 9.07, 4.484], [3.837, 2.411, 1.939], [5.534, 9.683, 6.209], [0.542, 9.469, 1.583], [5.04, 0.863, 7.74], [9.385, 3.755, 5.452], [2.586, 3.733, 4.071], [3.087, 8.262, 10.364]], "Ti": [[10.876, 3.464, 1.95], [2.7, 2.108, 3.369]]}}, "structure_relaxed_by_dft": {"cubic_cell_side_angstrom": 11.225, "positions_angstrom": {"La": [[6.13, 2.563, 9.286], [7.3, 10.536, 7.744], [0.847, 3.384, 5.828], [2.659, 1.873, 11.176], [3.141, 8.999, 1.802], [11.219, 0.232, 8.648], [2.07, 5.962, 3.682], [5.869, 2.541, 2.785], [10.878, 4.772, 9.964], [7.532, 9.489, 2.042], [7.178, 6.056, 8.827]], "Nb": [[0.129, 0.207, 1.88], [4.122, 8.502, 5.386], [10.971, 6.672, 7.064], [9.71, 5.365, 4.16], [1.592, 10.632, 4.884], [4.88, 5.089, 6.317], [5.467, 11.161, 4.71], [2.735, 4.275, 8.709], [5.164, 10.667, 10.968], [9.866, 9.744, 5.508], [8.721, 1.138, 0.373], [3.859, 10.718, 7.783], [9.425, 8.064, 10.145], [7.591, 7.474, 5.474], [5.963, 6.284, 2.911], [11.115, 7.68, 1.46], [8.926, 2.944, 7.102], [7.964, 4.439, 0.638], [2.86, 7.388, 8.826]], "O": [[8.307, 8.644, 6.768], [10.879, 10.609, 4.061], [9.741, 6.758, 8.569], [2.463, 0.165, 8.727], [5.165, 10.012, 9.172], [4.161, 6.67, 2.667], [9.925, 1.702, 2.006], [7.173, 11.112, 0.042], [7.856, 6.126, 3.959], [9.468, 10.806, 1.324], [3.704, 6.633, 5.556], [7.646, 8.224, 9.636], [1.977, 11.041, 2.923], [6.793, 7.262, 1.685], [0.226, 5.76, 5.32], [4.15, 6.032, 8.295], [9.139, 6.295, 5.953], [0.009, 4.149, 3.581], [6.01, 4.149, 7.453], [5.922, 7.661, 4.418], [7.307, 2.416, 0.837], [7.668, 1.734, 7.644], [9.154, 4.508, 2.375], [9.295, 8.308, 0.834], [1.106, 7.609, 7.984], [6.643, 4.494, 10.474], [5.378, 9.368, 1.059], [6.316, 6.592, 6.651], [1.05, 1.989, 2.335], [11.125, 7.062, 10.891], [2.014, 5.721, 9.666], [6.353, 0.22, 3.035], [7.013, 0.346, 5.561], [0.671, 10.453, 6.465], [0.475, 4.993, 7.652], [9.458, 10.948, 6.854], [9.246, 1.064, 9.865], [8.77, 4.204, 8.411], [0.569, 0.518, 0.135], [4.589, 9.6, 3.795], [3.528, 8.653, 7.418], [2.329, 8.703, 4.539], [10.159, 9.56, 9.462], [10.601, 2.222, 7.372], [10.85, 8.245, 5.85], [0.717, 4.077, 0.746], [9.48, 3.289, 0.114], [1.452, 2.994, 9.193], [3.179, 4.092, 6.793], [6.476, 4.644, 1.98], [4.408, 1.502, 4.38], [1.658, 7.066, 1.739], [1.711, 1.318, 5.046], [3.356, 10.795, 0.297], [8.761, 5.852, 10.928], [5.411, 4.664, 4.609], [4.987, 1.327, 10.819], [3.404, 10.652, 5.829], [10.503, 6.814, 3.073], [3.988, 3.507, 9.767], [8.476, 8.978, 4.299], [3.75, 2.367, 1.959], [5.573, 9.59, 6.218], [0.512, 9.425, 1.621], [5.029, 0.876, 7.634], [9.281, 3.713, 5.365], [2.541, 3.674, 4.07], [3.153, 8.226, 10.349]], "Ti": [[10.804, 3.396, 1.907], [2.679, 2.025, 3.428]]}}, "run_times": ["melt and quench on the learned potential PET-MAD-S 1.6 (with VASP's single points, to correct its pressure), 6 runs (100 to 101 atoms): 6,275 to 9,682 s each on 4 vCPUs (AMD EPYC).", "r²SCAN+rVV10 relaxation in VASP, 6 runs (100 to 101 atoms): 686 to 3,603 s each on 16 vCPUs (AMD EPYC, Intel Xeon).", "r²SCAN response to a field in VASP, 4 runs (100 atoms): 3,274 to 7,006 s each on 16 vCPUs (AMD EPYC, Intel Xeon).", "r²SCAN response to a field in VASP (again, by damped steps, as the Born charges had missed their sum rule), 2 runs (100 atoms): 3,664 to 4,976 s each on 16 vCPUs (AMD EPYC, Intel Xeon).", "r²SCAN+rVV10 force constants in VASP, 4 runs (100 atoms): 517 to 1,656 s each on 16 vCPUs (AMD EPYC).", "r²SCAN+rVV10 elastic constants in VASP, 6 runs (100 to 101 atoms): 755 to 2,667 s each on 16 vCPUs (AMD EPYC, Intel Xeon).", "HSE06 levels in VASP, 4 runs (100 atoms): 306 to 668 s each on 16 vCPUs (AMD EPYC).", "r²SCAN optical spectrum in VASP, 4 runs (100 atoms): 534 to 1,820 s each on 16 vCPUs (AMD EPYC)."]}